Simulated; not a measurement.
{"formula": "BaF2", "space_group": "Fm-3m", "property": "point defect", "of": {"defect": "Ba vacancy"}, "method": {"name": "HSE06 supercell at one k-point, with the atoms held where r²SCAN left them after a search in PBEsol, and corrected for its size", "program": "VASP 6.6.1, with our DFT code for the band gap and the permittivities, and pydefect 0.10.1 for the correction", "known_error": "This sort of defect wasn't checked systematically, but donors' levels deeper than 0.1 eV were 0.3 eV from measured ones on average, and anion vacancies' 0.5 eV; it binds localised holes less deeply than our study in r²SCAN, by up to 2 eV in the widest gaps."}, "notes": ["At a charge of 0 or above, the vacancy's holes can bond the anions around it in many ways. So further starting structures brought those anions together, or moved one towards the empty site. The most promising new structures, if any, were also relaxed in r²SCAN, and count where it finds them clearly lower. A still lower one isn't ruled out.", "Only the nearest neighbours are listed, so longer bonds may be left out.", "The remaining notes are on the crystal's structure and ground state.", "The gap of a halide in r²SCAN is typically 25 to 35% too narrow, by our tests."], "caution": "Some of these results are doubtful; see the notes after them.", "values": {"host_band_gap_eV": 8.77, "stable_charges": [0, -1, -2], "further_charges_may_be_stable": true, "transition_levels": [{"charges": "0/-1", "above_valence_band_eV": null, "below_conduction_band_eV": null}, {"charges": "-1/-2", "above_valence_band_eV": 1.62, "below_conduction_band_eV": 7.14}]}, "structure": {"cell": {"a": 6.194}, "sites": [["Ba", "4a", 0, 0, 0], ["F", "8c", 0.25, 0.25, 0.25]], "relaxed_in": "r²SCAN", "starting_structure": "a measured one from the Crystallography Open Database"}, "ground_state": {"method": "r²SCAN", "program": "our DFT code", "energy_above_hull_meV_per_atom": 0, "magnetic_order": "none"}, "notes_on_the_results": {"notes": ["Charges from +2 to −2 were calculated, in a supercell of 48 atoms whose images lie 10.7 Å apart. There, at one mean-value k-point, away from Γ, VASP relaxed 25 defect structures with PBEsol, and then, with r²SCAN, the best at each charge that the defect held. A relaxation stops, often at its first step in the second functional, once it is predicted to gain under 4 meV more in the first or 8 meV in the second, and that gain is counted. One that runs out of steps may have up to 50 meV left. The size correction (after Kumagai and Oba) uses a static permittivity of 7.7.", "VASP then ran HSE06 on two of the defect's structures and on the perfect cell, with the atoms held. Those are the states that were stable in r²SCAN or might become so, and the hybrid hasn't tested any other charge. The valence-band top is the perfect cell's highest level, moved by r²SCAN's step from its k-point to the true top, and the gap of 8.8 eV is HSE06's by our DFT code.", "As the Fermi level rises through the gap, the defect's charge goes from 0 to −1, then −2. (0/−1) isn't settled: at a charge of 0, a further hole may well be held like the one before it, but this method can't show by how much. (−1/−2) lies 1.62 eV above the valence-band top and 7.14 eV below the conduction-band bottom. It isn't known whether the defect can turn positive.", "Counting from the valence-band top, the study from r²SCAN's energies, in the same gap, has (0/−1) not settled; (−1/−2) at 2.99 eV. That study's energy at a charge of −1 isn't plain r²SCAN's, whose self-interaction tends to spread a carrier. The trapped hole's energy is taken from its orbital, as calculated in the same structure without that carrier.", "At a charge of −2, its 8 nearest F (at first 2.68 Å away) move about 0.3 Å outwards. At a charge of −1, with one unpaired electron and 99% of the atoms' spin on two F, one F atom nearby moves 1.2 Å towards the site, and then has 1 F at 2.11 Å.", "With self-interaction taken out, the study in r²SCAN traps a hole 2.99 eV from the valence-band top, at a charge of −1. Methods can differ by half an eV or more on such a carrier, even on one structure.", "HSE06 often makes so wide a gap too narrow, by a few tenths of an eV or, in the widest, by over 2 eV, so levels may lie further from one edge or both than is given, and one just inside the true gap may be missed."]}, "run_times": {"this_property": ["Our DFT code, r²SCAN single point (3 atoms, 6×6×6 k-mesh): 4 s on 4 vCPUs (AMD EPYC).", "Our DFT code, HSE06 single point with band energies (3 atoms, 5×5×5 k-mesh, bands at 2 k-points): 8 s on 16 vCPUs (AMD EPYC).", "Our DFT code, r²SCAN single point with band energies (3 atoms, 7×7×7 k-mesh, bands at 4 k-points): 4 s on 4 vCPUs (AMD EPYC).", "Our DFT code, r²SCAN DFPT Γ-point phonons, permittivity and Born charges with their ground state (3 atoms, 6×6×6 k-mesh, further k-points of its own for the field's response): 9 s on 4 vCPUs (AMD EPYC).", "pydefect, finite-size charge corrections, 32 runs: 2 to 3 s each on 4 vCPUs, summing to 75 s.", "Its runs, timed or not, include those on the perfect crystal, and the semilocal search for the defect's structures."]}}